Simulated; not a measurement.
{"material": "Mg(0001) on Si-ended RuSi(111) (caesium chloride structure)", "family": "metal films on silicides and a germanide", "design": {"metal": "Mg(0001)", "substrate": "RuSi(111):Si"}, "interface": "Mg(0001) on Si-ended RuSi(111) (caesium chloride structure)", "metal_structure": "hcp", "model": "A clean film on a clean face, at 0 K. It is strained to a common cell with at least six of its atoms to a layer, and never to a smaller one or a multiple of that, even where the two lattices match, so it usually meets the face at many different sites. The work of adhesion is the work to part them, or twice the metal's surface energy if that is less. The contact angle follows from it by the Young–Dupré equation.", "method": "r²SCAN+rVV10 with PAW at 450 eV, in the DFT code. The learned potential PET-MAD searched for the face's reconstruction and the film's placing, and DFT relaxed the lowest that it found, with the ceramic's lower half held and the film's outer layers rigid. There is no dipole correction. Each material's crystal and surface energy, and an insulator's band edges, were calculated once beforehand, and aren't among this design's timed runs.", "check_against_measurements": {"summary": "No measurement of wetting was found for these crystals, so the values are unchecked. On insulating oxides and halides, the same method's changes were 0.73 J/m² off, against 0.84 for predicting none.", "properties": {}}, "warnings": ["This face's ending names its highest atoms, or an ionic crystal's highest cation, which needn't make up its whole outer plane."], "caution": "Some of these results are doubtful; see the notes after them.", "work_of_adhesion_J_per_m2": 1.33, "work_to_part_J_per_m2": 1.94, "work_to_part_before_sides_relax_J_per_m2": 2.62, "work_to_part_by_PET_MAD_J_per_m2": 1.86, "given_back_as_sides_relax_J_per_m2": {"film": 0.51, "ceramic": 0.17}, "contact_angle_degrees": 0, "metal_surface_energy_J_per_m2": 0.66, "ceramic_surface_energy_mean_of_both_faces_J_per_m2": 2.55, "first_layer_above_highest_ceramic_atom_angstrom": 1.76, "first_layer_to_nearest_ceramic_atom": {"Mg–Ru": {"least_angstrom": 2.74, "mean_angstrom": 2.99, "film_atoms": 12, "film_atoms_near_the_least": 10, "near_means_within_angstrom": 0.35}, "Mg–Si": {"least_angstrom": 2.6, "mean_angstrom": 2.72, "film_atoms": 12, "film_atoms_near_the_least": 12, "near_means_within_angstrom": 0.35}}, "in_the_top_angstrom_of_a_cell_of_the_bare_face": "1 Si and 1 Ru", "area_angstrom2": 102.5, "film_principal_strains": [-0.0134, -0.0134], "angle_as_laid_between_film_shortest_in_plane_bond_and_face_shortest_repeat_degrees": 10.9, "k_mesh": [3, 3, 1], "crystals": ["RuSi is indexed in Pm-3m, with a = 2.908 Å, as DFT relaxed it. It started from the Materials Project's entry mp-381, which PET-MAD relaxed first."], "structure_relaxed_by_PET_MAD": {"cell_angstrom": [[-10.282, 3.562, 0.0], [-8.225, -7.123, 0.0], [0.0, 0.0, 28.008]], "elements": ["Ru", "Ru", "Ru", "Ru", "Ru", "Ru", "Ru", "Si", "Si", "Si", "Si", "Si", "Si", "Si", "Ru", "Ru", "Ru", "Ru", "Ru", "Ru", "Ru", "Si", "Si", "Si", "Si", "Si", "Si", "Si", "Ru", "Ru", "Ru", "Ru", "Ru", "Ru", "Ru", "Si", "Si", "Si", "Si", "Si", "Si", "Si", "Ru", "Ru", "Ru", "Ru", "Ru", "Ru", "Ru", "Si", "Si", "Si", "Si", "Si", "Si", "Si", "Ru", "Ru", "Ru", "Ru", "Ru", "Ru", "Ru", "Si", "Si", "Si", "Si", "Si", "Si", "Si", "Mg", "Mg", "Mg", "Mg", "Mg", "Mg", "Mg", "Mg", "Mg", "Mg", "Mg", "Mg", "Mg", "Mg", "Mg", "Mg", "Mg", "Mg", "Mg", "Mg", "Mg", "Mg", "Mg", "Mg", "Mg", "Mg", "Mg", "Mg", "Mg", "Mg", "Mg", "Mg", "Mg", "Mg", "Mg", "Mg", "Mg", "Mg", "Mg", "Mg", "Mg", "Mg", "Mg", "Mg", "Mg", "Mg", "Mg", "Mg"], "positions_angstrom": [[-10.282, -1.187, 5.5], [-8.226, 2.374, 5.5], [-6.169, -1.187, 5.5], [-12.338, -4.749, 5.5], [-2.056, -1.187, 5.5], [-8.226, -4.749, 5.5], [-14.395, -1.187, 5.5], [-14.395, -3.562, 6.13], [-12.338, -0.0, 6.13], [-10.282, -3.562, 6.13], [-8.226, -0.0, 6.13], [-6.169, -3.562, 6.13], [-4.113, -0.0, 6.13], [-0.0, -0.0, 6.13], [-12.338, -2.374, 7.111], [-10.282, 1.187, 7.111], [-8.225, -2.374, 7.111], [-6.169, 1.187, 7.111], [-4.113, -2.374, 7.111], [-10.282, -5.936, 7.111], [-16.451, -2.374, 7.111], [-10.282, -1.187, 7.823], [-8.225, 2.374, 7.823], [-6.169, -1.187, 7.823], [-12.338, -4.749, 7.823], [-2.056, -1.187, 7.823], [-8.225, -4.749, 7.823], [-14.394, -1.187, 7.823], [-14.394, -3.562, 8.686], [-12.338, 0.0, 8.686], [-10.282, -3.562, 8.686], [-8.225, -0.0, 8.686], [-6.169, -3.562, 8.686], [-4.113, -0.0, 8.686], [0.0, 0.0, 8.686], [-12.342, -2.371, 9.502], [-10.274, 1.179, 9.499], [-8.227, -2.376, 9.469], [-6.166, 1.186, 9.502], [-4.125, -2.38, 9.499], [-10.282, -5.925, 9.499], [-16.455, -2.38, 9.502], [-10.313, -1.184, 10.351], [-8.213, 2.357, 10.372], [-6.152, -1.167, 10.35], [-12.334, -4.73, 10.372], [-2.058, -1.19, 10.359], [-8.216, -4.778, 10.35], [-14.417, -1.194, 10.372], [-14.397, -3.564, 11.221], [-12.342, 0.005, 11.17], [-10.297, -3.55, 11.253], [-8.21, 0.002, 11.253], [-6.177, -3.582, 11.252], [-4.108, -0.006, 11.171], [-8.235, -7.13, 11.17], [-12.386, -2.323, 12.066], [-10.291, 1.178, 12.039], [-8.23, -2.377, 11.91], [-6.106, 1.194, 12.065], [-4.121, -2.369, 12.036], [-10.278, -5.939, 12.036], [-16.483, -2.441, 12.066], [-10.205, -1.216, 12.794], [-8.171, 2.219, 12.806], [-6.239, -1.244, 12.792], [-12.24, -4.623, 12.808], [-2.062, -1.189, 12.77], [-8.248, -4.667, 12.793], [-14.564, -1.161, 12.807], [-9.803, 0.573, 14.835], [-12.492, -0.107, 13.963], [-14.4, -3.557, 14.175], [-15.175, 1.067, 14.832], [-16.63, -1.452, 14.737], [-18.348, -3.642, 13.964], [-18.514, 1.185, 14.634], [-20.288, -1.656, 14.83], [-12.348, 2.37, 15.48], [-21.74, 0.862, 14.731], [-22.643, -3.383, 13.966], [-17.174, 4.145, 14.73], [-10.532, 1.763, 17.549], [-13.789, 1.082, 17.546], [-14.701, -1.811, 17.096], [-15.672, 3.46, 17.224], [-16.863, 0.488, 17.29], [-17.984, -2.446, 17.214], [-18.764, 2.96, 17.291], [-19.956, 0.08, 17.29], [-20.985, -2.874, 17.546], [-11.656, -1.051, 17.217], [-23.032, -0.646, 17.078], [-15.802, -4.7, 17.09], [-10.308, -0.011, 19.945], [-13.392, -0.605, 19.945], [-14.42, -3.573, 19.945], [-15.449, 1.77, 19.945], [-16.477, -1.198, 19.945], [-17.505, -4.166, 19.945], [-18.533, 1.176, 19.945], [-19.561, -1.792, 19.945], [-12.364, 2.363, 19.945], [-21.618, 0.582, 19.945], [-22.646, -2.386, 19.945], [-17.505, 4.144, 19.945], [-10.65, 1.77, 22.508], [-13.735, 1.176, 22.508], [-14.763, -1.792, 22.508], [-15.791, 3.55, 22.508], [-16.82, 0.582, 22.508], [-17.848, -2.386, 22.508], [-18.876, 2.957, 22.508], [-19.904, -0.011, 22.508], [-20.932, -2.979, 22.508], [-11.679, -1.198, 22.508], [-22.989, -0.605, 22.508], [-15.791, -4.76, 22.508]]}, "structure_relaxed_by_DFT": {"cell_angstrom": [[-10.282, 3.562, 0.0], [-8.225, -7.123, 0.0], [0.0, 0.0, 28.008]], "elements": ["Ru", "Ru", "Ru", "Ru", "Ru", "Ru", "Ru", "Si", "Si", "Si", "Si", "Si", "Si", "Si", "Ru", "Ru", "Ru", "Ru", "Ru", "Ru", "Ru", "Si", "Si", "Si", "Si", "Si", "Si", "Si", "Ru", "Ru", "Ru", "Ru", "Ru", "Ru", "Ru", "Si", "Si", "Si", "Si", "Si", "Si", "Si", "Ru", "Ru", "Ru", "Ru", "Ru", "Ru", "Ru", "Si", "Si", "Si", "Si", "Si", "Si", "Si", "Ru", "Ru", "Ru", "Ru", "Ru", "Ru", "Ru", "Si", "Si", "Si", "Si", "Si", "Si", "Si", "Mg", "Mg", "Mg", "Mg", "Mg", "Mg", "Mg", "Mg", "Mg", "Mg", "Mg", "Mg", "Mg", "Mg", "Mg", "Mg", "Mg", "Mg", "Mg", "Mg", "Mg", "Mg", "Mg", "Mg", "Mg", "Mg", "Mg", "Mg", "Mg", "Mg", "Mg", "Mg", "Mg", "Mg", "Mg", "Mg", "Mg", "Mg", "Mg", "Mg", "Mg", "Mg", "Mg", "Mg", "Mg", "Mg", "Mg", "Mg"], "positions_angstrom": [[-10.282, -1.187, 5.5], [-8.226, 2.374, 5.5], [-6.169, -1.187, 5.5], [-12.338, -4.749, 5.5], [-2.056, -1.187, 5.5], [-8.226, -4.749, 5.5], [-14.395, -1.187, 5.5], [-14.395, -3.562, 6.13], [-12.338, -0.0, 6.13], [-10.282, -3.562, 6.13], [-8.226, -0.0, 6.13], [-6.169, -3.562, 6.13], [-4.113, -0.0, 6.13], [-0.0, -0.0, 6.13], [-12.338, -2.374, 7.111], [-10.282, 1.187, 7.111], [-8.225, -2.374, 7.111], [-6.169, 1.187, 7.111], [-4.113, -2.374, 7.111], [-10.282, -5.936, 7.111], [-16.451, -2.374, 7.111], [-10.282, -1.187, 7.823], [-8.225, 2.374, 7.823], [-6.169, -1.187, 7.823], [-12.338, -4.749, 7.823], [-2.056, -1.187, 7.823], [-8.225, -4.749, 7.823], [-14.394, -1.187, 7.823], [-14.394, -3.562, 8.686], [-12.338, 0.0, 8.686], [-10.282, -3.562, 8.686], [-8.225, 0.0, 8.686], [-6.169, -3.562, 8.686], [-4.113, 0.0, 8.686], [0.0, 0.0, 8.686], [-12.343, -2.368, 9.491], [-10.273, 1.18, 9.488], [-8.226, -2.375, 9.452], [-6.161, 1.188, 9.491], [-4.124, -2.379, 9.488], [-10.281, -5.925, 9.488], [-16.454, -2.382, 9.49], [-10.322, -1.178, 10.356], [-8.208, 2.356, 10.374], [-6.141, -1.158, 10.356], [-12.332, -4.724, 10.374], [-2.057, -1.188, 10.366], [-8.214, -4.788, 10.356], [-14.42, -1.194, 10.374], [-14.395, -3.562, 11.186], [-12.345, 0.011, 11.148], [-10.3, -3.546, 11.206], [-8.204, 0.007, 11.206], [-6.175, -3.585, 11.206], [-4.1, -0.0, 11.149], [-8.233, -7.135, 11.148], [-12.397, -2.308, 12.069], [-10.286, 1.183, 12.032], [-8.226, -2.375, 11.864], [-6.085, 1.203, 12.068], [-4.116, -2.37, 12.032], [-10.277, -5.937, 12.03], [-16.481, -2.458, 12.068], [-10.196, -1.228, 12.788], [-8.161, 2.197, 12.804], [-6.249, -1.242, 12.787], [-12.218, -4.603, 12.805], [-2.059, -1.186, 12.782], [-8.235, -4.654, 12.787], [-14.585, -1.156, 12.804], [-9.804, 0.582, 14.806], [-12.499, -0.126, 13.966], [-14.397, -3.563, 14.164], [-15.167, 1.069, 14.805], [-16.622, -1.454, 14.727], [-18.324, -3.639, 13.967], [-18.512, 1.184, 14.609], [-20.284, -1.658, 14.803], [-12.344, 2.37, 15.453], [-21.738, 0.866, 14.725], [-22.653, -3.363, 13.971], [-17.174, 4.141, 14.725], [-10.532, 1.769, 17.504], [-13.78, 1.087, 17.499], [-14.671, -1.802, 17.045], [-15.656, 3.459, 17.184], [-16.852, 0.5, 17.259], [-17.988, -2.449, 17.176], [-18.771, 2.965, 17.259], [-19.948, 0.073, 17.26], [-20.981, -2.88, 17.498], [-11.654, -1.036, 17.181], [-23.033, -0.668, 17.03], [-15.816, -4.678, 17.033], [-10.304, -0.01, 19.881], [-13.388, -0.604, 19.881], [-14.416, -3.572, 19.881], [-15.444, 1.771, 19.881], [-16.473, -1.197, 19.881], [-17.501, -4.165, 19.881], [-18.529, 1.177, 19.881], [-19.557, -1.791, 19.881], [-12.36, 2.364, 19.881], [-21.613, 0.584, 19.881], [-22.642, -2.385, 19.881], [-17.501, 4.145, 19.881], [-10.646, 1.771, 22.444], [-13.731, 1.177, 22.444], [-14.759, -1.791, 22.444], [-15.787, 3.552, 22.444], [-16.815, 0.584, 22.444], [-17.843, -2.385, 22.444], [-18.872, 2.958, 22.444], [-19.9, -0.01, 22.444], [-20.928, -2.978, 22.444], [-11.674, -1.197, 22.444], [-22.984, -0.604, 22.444], [-15.787, -4.759, 22.444]]}, "work_of_adhesion_is_capped": "The calculated work to part is larger than the metal's own work of cohesion, so the work of adhesion is the latter. The work to part is the interface's, and a margin of under about 0.1 J/m² doesn't settle which would break first.", "notes_on_the_results": {"warnings": ["The first layer's atoms have moved sideways against one another by 0.6 Å in rms, so that layer has turned or rearranged under the rest of the film, and the results are for that structure. In PET-MAD this placing takes 1.86 J/m² to part, against a median of 1.81 for all 16."]}, "run_times": ["search of a film's placings with PET-MAD (118 atoms): 50 s on 16 vCPUs (AMD EPYC).", "r²SCAN+rVV10 relaxation of a slab, 5 runs (48 to 118 atoms): 42 to 508 s each on 16 vCPUs (AMD EPYC, Intel Xeon)."]}